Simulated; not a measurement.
{"formula": "TlPbCuBr4", "space_group": "P2_1/m", "property": "electric field gradients and quadrupole couplings", "method": {"name": "r²SCAN+rVV10", "program": "dft", "known_error": "In our tests on 74 crystals, 83 quadrupole couplings of various elements lay typically 10% from the measured ones, and within 25% four times in five, though small ones can be far off."}, "notes": ["The gradients are for atoms at rest. Vzz is the tensor's principal value of largest size. A coupling is the size of eQVzz/h, for the isotope's tabulated quadrupole moment Q (Stone, IAEA, INDC(NDS)-0833, 2021). A site's number counts its element's sites in the structure's order.", "Spin–orbit coupling is left out, which can move the gradients at and beside Tl and Pb. In our tests it moved some heavy elements' by next to nothing, and Bi's in Bi₂Se₃ by over half.", "We haven't compared a gradient at Tl and Pb with measurement, so the known error doesn't cover it.", "The remaining notes are on the crystal's structure and ground state.", "r²SCAN binds monovalent Cu in halides too weakly against divalent Cu and the metal, by 0.3 to 0.5 eV for each Cu atom in our tests against measurement. So it makes the real CuCl, CuBr and CuI unstable, and halides with less Cu too stable.", "r²SCAN+rVV10 puts Cu's and Ag's filled d levels too high, so such a compound's gap is typically 1 to 2 eV too narrow, and can close.", "With spin–orbit coupling a gap in r²SCAN+rVV10 is usually too narrow, so it needn't be nearer the real one than the gap without."], "caution": "Some of these results are doubtful; see the notes after them.", "values": {"sites": {"Tl": {"Vzz_1e21_V_per_m2": -8.04, "asymmetry": 0.56}, "Pb": {"Vzz_1e21_V_per_m2": 15.2, "asymmetry": 0.66}, "Cu": {"Vzz_1e21_V_per_m2": 1.15, "asymmetry": 0.67, "Vzz_axis": "at 80° to its shortest bond (to Br)", "isotope": "63Cu", "quadrupole_coupling_size_MHz": 6.14, "highest_NQR_line_MHz": 3.29}, "Br1": {"Vzz_1e21_V_per_m2": 11.6, "asymmetry": 0.92, "isotope": "79Br", "quadrupole_coupling_size_MHz": 86.8, "highest_NQR_line_MHz": 49.2}, "Br2": {"Vzz_1e21_V_per_m2": -13.4, "asymmetry": 0.91, "isotope": "79Br", "quadrupole_coupling_size_MHz": 99.8, "highest_NQR_line_MHz": 56.4}, "Br3": {"Vzz_1e21_V_per_m2": -3.3, "asymmetry": 0.67, "isotope": "79Br", "quadrupole_coupling_size_MHz": 24.6, "highest_NQR_line_MHz": 13.2}}}, "structure": {"cell": {"a": 6.671, "b": 7.308, "c": 8.998, "beta": 110.11}, "sites": [["Tl", "2e", 0.2337, 0.25, 0.0577], ["Pb", "2e", 0.2322, 0.25, 0.5607], ["Cu", "2e", 0.7871, 0.25, 0.6936], ["Br", "2e", 0.5707, 0.25, 0.4124], ["Br", "2e", 0.5944, 0.25, 0.876], ["Br", "4f", 0.0249, 0.5122, 0.7329]], "relaxed_in": "r²SCAN+rVV10", "starting_structure": "a calculated one from the Alexandria database"}, "ground_state": {"method": "r²SCAN+rVV10", "program": "dft", "energy_above_hull_meV_per_atom": 33, "magnetic_order": "none"}, "notes_on_the_results": {"notes": ["By Löwdin's projections, Cu's d orbitals hold 9.88 electrons, and dxy + dx²−y² − (dxz + dyz)/2 − dz² is +0.01, with z along the axis of Vzz. These counts move charge from anions to cations, so they compare only between sites with like neighbours, and to about 0.03 electron. A positive imbalance makes Vzz more positive, but uneven p orbitals, which aren't counted, often outweigh it.", "Where the asymmetry is near 1, Vzz's sign and axis say little."]}, "run_times": {"this_property": ["r²SCAN+rVV10 single point with electric field gradients (14 atoms, 96 k-points): 22 s on 16 vCPUs (Intel Xeon).", "r²SCAN+rVV10 single point (14 atoms, 96 k-points): 19 s on 16 vCPUs (Intel Xeon).", "Together these used 11 vCPU-minutes."]}}